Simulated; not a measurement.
{"formula": "Mg4Au5Sb", "space_group": "P4/mmm", "property": "Mössbauer parameters", "of": {"nucleus": "121Sb"}, "method": {"name": "r²SCAN", "program": "dft", "known_error": "In our tests its isomer shifts missed 16 measured ones by 0.5 mm/s on average, and its quadrupole couplings missed 83 measured ones of various elements, three of them Sb's, by 10% in the median."}, "notes": ["The parameters are for atoms at rest. Velocities are for the γ ray of 37.13 keV. The coupling is eQVzz, for the ground level's tabulated quadrupole moment Q of −543 mb (Stone, IAEA, INDC(NDS)-0833, 2021).", "The isomer shift is against InSb, from the density at the nucleus by a straight line that is fitted to the measured shifts of 16 sites. In our tests that line put InSb itself at +0.47 mm/s, and not at zero. How well it ranks similar crystals hasn't been tested.", "Spin–orbit coupling is left out, which can move the gradients at and beside Au and Sb. In our tests it moved some heavy elements' by next to nothing, and Bi's in Bi₂Se₃ by over half."], "values": {"sites": {"Sb": {"isomer_shift_mm_per_s": -4.54, "quadrupole_coupling_mm_per_s": null}}}, "structure": {"cell": {"a": 3.324, "c": 16.742}, "sites": [["Mg", "2g", 0, 0, 0.0958], ["Mg", "2g", 0, 0, 0.2873], ["Au", "1c", 0.5, 0.5, 0], ["Au", "2h", 0.5, 0.5, 0.1925], ["Au", "2h", 0.5, 0.5, 0.3769], ["Sb", "1b", 0, 0, 0.5]], "relaxed_in": "r²SCAN", "starting_structure": "a calculated one from the Alexandria database"}, "ground_state": {"method": "r²SCAN", "program": "dft", "energy_above_hull_meV_per_atom": 88, "magnetic_order": "none"}, "notes_on_the_results": {"notes": ["At Sb the calculation gives a quadrupole coupling eQVzz of +0.21 mm/s, from Vzz = −0.47 along c and η = 0 (a coarser mesh of k-points changes it by 0.38 mm/s), with Vzz in 10²¹ V/m². The mesh changes the quadrupole coupling by more than its size, so it isn't given as a value.", "By Löwdin's projections, Sb's valence shell holds 1.93 s and 3.47 p electrons, of which the p orbital along the axis of Vzz holds 1.27 electrons, and the two across it 1.10 each on average. These counts move charge from anions to cations, so they compare only between sites with like neighbours, and to about 0.03 electron. In our tests an imbalance of under 0.2 electron followed the gradient poorly. In a few test crystals an s electron was worth about −19 mm/s of shift, and a p electron +1."]}, "run_times": {"this_property": ["r²SCAN single point with electric field gradients (10 atoms, 2,166 k-points): 16 s on 16 vCPUs (AMD EPYC).", "r²SCAN single point with electric field gradients (10 atoms, 1,024 k-points): 30 s on 4 vCPUs (AMD EPYC).", "r²SCAN single point (10 atoms, 484 k-points): 25 s on 4 vCPUs (AMD EPYC).", "Together these used 7.9 vCPU-minutes."]}}